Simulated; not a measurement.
{"formula": "SrZnSn", "space_group": "P6_3/mmc", "property": "plasma frequency and Fermi velocity", "method": {"name": "r²SCAN", "program": "The DFT code and BoltzTraP2 26.3.1", "known_error": "In our tests on 28 metals, its plasma frequencies missed the measured ones by 13% in the median and were mostly too high, most of all in the magnets Fe and FeSn, at 1.7 and 2.6 times the measured."}, "notes": ["BoltzTraP2 interpolated the bands from 264 irreducible k-points. The sums over the Fermi surface are at 300 K, without spin–orbit coupling. The plasma frequency is Drude's, unscreened. All electrons are taken to have one mean free path λ, which isn't calculated. Correlations that make electrons heavier are left out."], "caution": "Some of these results are doubtful; see the notes after them.", "values": {"plasma_frequency_eV": 1.21, "rms_fermi_velocity_1e5_m_per_s": 3.33, "resistivity_times_mean_free_path_1e-16_ohm_m2": 151, "lowest_plasma_frequency_eV": 0.82, "highest_plasma_frequency_eV": 1.36, "resistivity_times_mean_free_path_along_best_axis_1e-16_ohm_m2": 133, "resistivity_times_mean_free_path_along_worst_axis_1e-16_ohm_m2": 205}, "structure": {"cell": {"a": 4.609, "c": 9.204}, "sites": [["Sr", "2a", 0, 0, 0], ["Zn", "2c", "1/3", "2/3", 0.25], ["Sn", "2d", "1/3", "2/3", 0.75]], "relaxed_in": "r²SCAN", "starting_structure": "a calculated one from the Open Quantum Materials Database"}, "ground_state": {"method": "r²SCAN", "program": "dft", "energy_above_hull_meV_per_atom": 0, "magnetic_order": "none"}, "notes_on_the_results": {"notes": ["The plasma frequency is 1.36 eV in the ab plane and 0.82 along c, with a root mean square of 1.21. On their own k-mesh, these sums have 0.14 states per eV and atom at the Fermi level.", "The resistivity times λ is 133 × 10⁻¹⁶ Ω m² in the ab plane and 205 along c, with a harmonic mean of 151.", "In this method it has few carriers, whose number rests on a slight overlap of the bands, so these figures are only rough.", "The remaining notes are on the crystal's structure and ground state.", "The crystal's relaxation began in space group P6_3mc with 6 atoms in the primitive cell, and ended within 0.03 Å of the higher symmetry of space group P6_3/mmc.", "Learned potentials relaxed some other structures of this formula and put them higher, and DFT didn't calculate them, so one may still be lower."]}, "run_times": {"this_property": ["r²SCAN single point with band energies, 2 runs (6 atoms, 405 k-points): 18 s (bands at 42 k-points) and 22 s (bands at 96 k-points) on 4 vCPUs (AMD EPYC).", "r²SCAN single point with band energies, 3 runs (6 atoms, 405 k-points): from 8 s (bands at 264 k-points) to 15 s (bands at 320 k-points) on 16 vCPUs (AMD EPYC), summing to 35 s.", "BoltzTraP2, band interpolation and Boltzmann transport, 3 runs (6 atoms, 6 bands): from 3 s (42 irreducible k-points) to 5 s (264 irreducible k-points) on 4 vCPUs (Intel Xeon), summing to 11 s.", "Together these used 13 vCPU-minutes."]}}